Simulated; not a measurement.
{"formula": "NaBa3MoO6", "space_group": "C2/c", "property": "electric field gradients and quadrupole couplings", "method": {"name": "r²SCAN+U (U = 2.7 eV on Mo)", "program": "dft", "known_error": "In our tests on 74 crystals, none a known magnet or with a U, 83 quadrupole couplings lay typically 10% from the measured ones, but small ones can be far off, and in four salts with nearly degenerate d orbitals Fe's Mössbauer splittings were mostly 1.6 to 3 times too large."}, "notes": ["The gradients are for atoms at rest. Vzz is the tensor's principal value of largest size. A coupling is the size of eQVzz/h, for the isotope's tabulated quadrupole moment Q (Stone, IAEA, INDC(NDS)-0833, 2021). A site's number counts its element's sites in the structure's order.", "The gradients are those of the magnetic state, whose order, uneven filling of the orbitals or slight distortion can give a site a gradient or an asymmetry that the structure's symmetry forbids. Where it makes a site's atoms differ, the largest is given. An NQR line leaves out the hyperfine field of that order, which would split it.", "The remaining notes are on the crystal's structure and ground state.", "The gap in r²SCAN+U may be too narrow, but a U on Mo or W can also open a gap in a crystal that is really a metal.", "r²SCAN+U can choose the wrong magnetic order, or give one to a crystal that really has none.", "A U can give moments to a compound with one d electron that really has none, as it does the metal SrVO₃, and VO₂, whose ions really pair.", "With a U, an order of the d orbitals can distort a crystal far more than it really does."], "caution": "Some of these results are doubtful; see the notes after them.", "structure": {"cell": {"a": 9.981, "b": 10.26, "c": 7.039, "beta": 93.04}, "sites": [["Na", "4e", 0, 0.7436, 0.25], ["Ba", "4e", 0, 0.3966, 0.25], ["Ba", "8f", 0.1742, 0.0708, 0.3948], ["Mo", "4c", 0.25, 0.25, 0], ["O", "8f", 0.0743, 0.1568, 0.0477], ["O", "8f", 0.1437, 0.4122, 0.9192], ["O", "8f", 0.2373, 0.189, 0.7406]], "relaxed_in": "r²SCAN+U (U = 2.7 eV on Mo)", "starting_structure": "a guess, made by putting other elements into another crystal's structure, and relaxing or resizing it with learned potentials"}, "values": {"sites": {"Na": {"Vzz_1e21_V_per_m2": -1.77, "asymmetry": 0.27, "Vzz_axis": "at 36° to its shortest bond (to O)", "isotope": "23Na", "quadrupole_coupling_size_MHz": 4.44, "highest_NQR_line_MHz": 2.25}, "Ba1": {"Vzz_1e21_V_per_m2": -10.9, "asymmetry": 0.91, "isotope": "137Ba", "quadrupole_coupling_size_MHz": 62.0, "highest_NQR_line_MHz": 35.0}, "Ba2": {"Vzz_1e21_V_per_m2": -13.7, "asymmetry": 0.69, "isotope": "137Ba", "quadrupole_coupling_size_MHz": 78.1, "highest_NQR_line_MHz": 42.0}, "Mo": {"Vzz_1e21_V_per_m2": 6.0, "asymmetry": 0.15, "isotope": "95Mo", "quadrupole_coupling_size_MHz": 3.19, "highest_NQR_line_MHz": 0.952}, "O1": {"Vzz_1e21_V_per_m2": 2.7, "asymmetry": 0.83, "isotope": "17O", "quadrupole_coupling_size_MHz": 1.67, "highest_NQR_line_MHz": 0.455}, "O2": {"Vzz_1e21_V_per_m2": -2.85, "asymmetry": 0.87, "isotope": "17O", "quadrupole_coupling_size_MHz": 1.77, "highest_NQR_line_MHz": 0.477}, "O3": {"Vzz_1e21_V_per_m2": -0.62, "asymmetry": 0.61, "isotope": "17O", "quadrupole_coupling_size_MHz": 0.384, "highest_NQR_line_MHz": 0.108}}}, "ground_state": {"method": "r²SCAN+U", "program": "dft", "energy_above_hull_meV_per_atom": 0, "magnetic_order": "ferromagnetic", "kind_of_order_is_decided_in_this_method": false}, "notes_on_the_results": {"notes": ["Where the asymmetry is near 1, Vzz's sign and axis say little.", "The remaining notes are on the crystal's structure and ground state.", "The crystal's relaxation began in space group R-3c with 22 atoms in the primitive cell, and didn't keep that symmetry.", "The magnetic order is undecided, since the lowest states are too close to rank with confidence.", "The gap depends on the order: in r²SCAN+U and on the same k-points, another state, with opposed spins and no net moment, has a gap that is 0.16 eV wider.", "The electrons with a U may settle in several states, and this is the lowest that a search found in this cell."]}, "run_times": {"this_property": ["r²SCAN+U single point with electric field gradients (22 atoms, 128 k-points, spin-polarised): 91 s on 16 vCPUs (Intel Xeon)."]}}